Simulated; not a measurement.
{"formula": "Cs3Ac3PuO8", "space_group": "R-3m", "property": "band gap", "method": {"name": "HSE06, without phonons or spin–orbit coupling", "program": "dft", "known_error": "We have no test on such magnets, and in our tests on four magnetic dioxides of actinides HSE06 missed the measured gap by 0.3 eV on average."}, "notes": ["Whether the gap is direct is judged in the zone of the magnetic cell, which is twice as large as the crystal's primitive cell and folds its bands.", "Spin–orbit coupling, which is left out, splits a partly filled f shell, and may change this gap markedly.", "The remaining notes are on the crystal's structure and ground state.", "A partly filled 5f shell has several states in r²SCAN, and a calculation can end in one that is up to 0.1 eV per atom above the lowest, with another gap and another ranking of the magnetic orders.", "r²SCAN puts the filled 5f levels of plutonium too high and the empty ones too low, so the real gap may be much wider than r²SCAN's, as it was by 1.5 to 2 eV in our tests of three dioxides.", "r²SCAN can choose the wrong magnetic order, or give one to a crystal that really has none."], "caution": "The crystal's structure or ground state is in some doubt; see the notes after the results.", "values": {"band_gap_eV": 3.19, "gap_type": "indirect", "least_direct_gap_eV": 3.24, "band_gap_with_spin_orbit_eV": null}, "structure": {"cell": {"a": 7.614, "c": 20.942}, "sites": [["Cs", "9d", 0.5, 0, 0.5], ["Ac", "9e", 0.5, 0, 0], ["Pu", "3a", 0, 0, 0], ["O", "6c", 0, 0, 0.2761], ["O", "18h", 0.1508, 0.8492, 0.0531]], "relaxed_in": "r²SCAN", "starting_structure": "a calculated one from the Alexandria database"}, "ground_state": {"method": "r²SCAN", "program": "dft", "energy_above_hull_meV_per_atom": 29, "band_gap_eV": 1.31, "band_gap_with_spin_orbit_eV": 1.08, "magnetic_order": "antiferromagnetic", "kind_of_order_is_decided_in_this_method": false}, "notes_on_the_results": {"notes": ["HSE06 with spin–orbit coupling isn't set up here for magnets. The change that the coupling makes in r²SCAN would leave a gap of 2.96 eV, but what it does to this partly filled shell there needn't hold in HSE06.", "The remaining notes are on the crystal's structure and ground state.", "The ground state's moments on plutonium are the spins alone, without the orbital moments that spin–orbit coupling brings. The real moments on plutonium, and their order, may be quite different, or they may vanish.", "In its magnetic order, a distortion shifts atoms by up to 0.01 Å, which is averaged out in the structure that is given.", "The ground state's band edges weren't searched for again with spin–orbit coupling, so its gap with that may be too wide.", "A run with spin–orbit coupling can settle in several states, so it was started both afresh and from the saved density of a run without the coupling. The start from the density gives the values with the coupling, since it ended 44 meV per Pu atom below the fresh start, which had a gap of 1.40 eV. These starts can't rule out a still lower state. Each run that read the density was on the DFT code, and its time includes a repeat of the run that saved it.", "The magnetic order is undecided, since the states that were compared may fill their orbitals differently."]}, "run_times": {"this_property": ["HSE06 single point with band energies, 2 runs (30 atoms, 9 k-points, bands at 2 k-points, spin-polarised): 20 to 26 min each on 32 vCPUs (Intel Xeon).", "PBEsol+U single point, 2 runs (30 atoms, 4 k-points, spin-polarised): 35 s to 2.2 min each on 4 vCPUs (Intel Xeon).", "PBEsol+U search for the lowest filling of the orbitals (30 atoms, 4 k-points, spin-polarised, light settings): 4.5 min on 4 vCPUs (Intel Xeon).", "Together these used 25 vCPU-hours."]}}